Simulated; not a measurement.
{"material": "amorphous Si₃₃Ge₁₇S₅₀", "nominal_atomic_percent": {"Ge": 17.0, "S": 50.0, "Si": 33.0}, "how_its_cells_were_made": "A learned potential (a NEP) cooled 6 melts of about 100 atoms (starting temperature 1200 K) at 0.7 K/ps, under 0.3 GPa, and another, PET-MAD, annealed them. VASP, in r²SCAN+rVV10 without spin, then relaxed each glass's atoms and volume at 0 K. The melts were cooled under a load, which was chosen to bring six trial glasses near their measured densities. So fast a quench leaves more disorder than a real glass has, and the composition may really crystallise or unmix.", "cell": "Number 3 of 6. One cell's values scatter about the glass's.", "atoms_in_the_cell": {"Ge": 17, "S": 50, "Si": 33}, "structure": {"method": "A learned potential's quench, last relaxed in r²SCAN+rVV10 by our DFT code.", "cubic_cell_side_angstrom": 13.796, "positions_angstrom": {"Ge": [[4.08, 0.93, 6.27], [5.97, 11.78, 7.02], [4.84, 6.54, 13.46], [12.94, 2.89, 7.25], [13.04, 1.93, 9.77], [6.7, 5.5, 9.21], [6.03, 0.33, 7.81], [1.27, 0.58, 10.42], [9.6, 6.76, 3.8], [6.26, 3.18, 9.72], [7.1, 5.93, 6.75], [2.24, 13.18, 6.75], [7.95, 1.94, 8.38], [9.41, 5.43, 6.02], [11.17, 3.98, 9.3], [4.75, 11.44, 4.91], [9.23, 2.99, 6.46]], "S": [[8.76, 8.39, 1.29], [10.71, 7.63, 8.9], [1.21, 7.74, 4.85], [2.37, 9.04, 0.28], [0.23, 0.35, 6.24], [9.25, 8.56, 11.76], [3.96, 3.89, 1.36], [12.36, 9.86, 10.69], [2.57, 12.14, 1.97], [11.91, 7.17, 3.51], [7.21, 10.97, 13.75], [13.37, 4.91, 0.72], [6.76, 4.32, 13.39], [12.93, 6.04, 6.75], [13.69, 11.53, 8.48], [0.58, 1.59, 2.9], [11.42, 3.47, 3.33], [13.55, 3.28, 11.57], [11.73, 13.61, 3.61], [12.34, 9.56, 6.13], [3.68, 6.88, 8.96], [12.31, 7.92, 13.64], [5.24, 13.61, 9.88], [9.1, 2.23, 11.98], [6.69, 8.93, 9.05], [13.66, 10.37, 2.59], [10.74, 10.9, 13.47], [0.51, 11.47, 13.01], [5.47, 8.11, 11.95], [2.67, 2.2, 9.47], [2.02, 9.27, 10.5], [9.28, 8.42, 5.46], [2.94, 2.89, 5.88], [8.62, 5.39, 10.48], [8.25, 11.25, 3.24], [8.11, 11.18, 6.71], [7.31, 0.39, 4.84], [0.05, 6.49, 10.22], [11.08, 1.75, 6.48], [7.3, 3.29, 2.81], [3.71, 5.03, 12.01], [11.31, 0.49, 10.19], [10.15, 5.06, 0.29], [4.69, 0.82, 2.45], [3.85, 11.53, 11.91], [11.67, 1.78, 0.59], [6.19, 3.7, 6.12], [4.48, 1.59, 12.56], [4.2, 5.97, 4.33], [5.54, 9.0, 2.35]], "Si": [[4.99, 10.09, 8.41], [5.8, 9.29, 4.45], [13.77, 9.5, 7.75], [12.45, 5.03, 11.06], [7.68, 3.74, 11.5], [5.16, 2.88, 2.8], [3.34, 10.91, 9.91], [11.6, 3.83, 1.23], [1.87, 9.06, 6.42], [12.25, 1.61, 2.62], [1.19, 11.77, 3.58], [12.72, 8.15, 9.45], [3.88, 8.29, 7.35], [4.47, 3.9, 4.82], [4.71, 3.6, 13.16], [5.25, 7.31, 5.7], [7.6, 2.5, 4.78], [12.89, 7.67, 5.28], [1.27, 10.72, 1.05], [5.22, 13.79, 4.34], [1.8, 12.45, 8.95], [8.94, 9.77, 13.46], [5.52, 7.37, 9.98], [11.96, 5.87, 13.22], [9.84, 1.99, 9.97], [2.44, 11.18, 5.46], [2.17, 10.28, 12.35], [0.01, 13.74, 4.14], [11.01, 5.87, 7.72], [7.39, 9.92, 1.81], [7.96, 9.97, 4.96], [4.49, 1.75, 10.39], [11.23, 9.18, 12.3]]}}, "density": {"method": "The volume that VASP's r²SCAN+rVV10 gave after the learned potential's quench.", "known_error": "It was about 4% under the measured density in 32 chalcogenide glasses and films.", "g_per_cm3": 2.38}, "thermal_conductivity": {"method": "Calculated by the harmonic theory of Allen and Feldman, in r²SCAN+rVV10 without spin, by our plane-wave PAW DFT code. That relaxed the cell's atoms again at its volume, to 0.003 eV/Å, and found its force constants by perturbation theory, at 300 eV and Γ. They were interpolated to 4×4×4 wavevectors, with the long-ranged forces of the Born charges. A mode's diffusivity sums its couplings to the others by the heat flux, and we gave that sum's delta function a Gaussian's standard deviation of 0.74 meV, which is four spacings of the lower half of the modes. The modes have Bose–Einstein statistics, and the structure is frozen at every temperature. Anharmonicity, the long free paths of sound waves, any electrons' heat and a film's interfaces are left out.", "known_error": "It usually reads low, and it failed its check on changes. For about 35 chalcogenide glasses and films at room temperature, it gave a median of about 0.75 of the measured value, and 0.6 to 1.15 for eight in ten. Most bulk selenides read about 0.7, as did Ge₂Sb₂Te₅, the best-measured film, while one laboratory's films and two Te-rich glasses mostly read high. It followed the changes among bulk Ge–Ga–Se glasses, but among like tellurides it did worse than assuming none. Other temperatures are unchecked, and many such glasses soften or crystallise below 600 K.", "at_300_k_w_per_m_k": 0.256, "along_x_y_and_z_at_300_k_w_per_m_k": [0.213, 0.254, 0.3], "by_temperature_w_per_m_k": {"100 K": 0.189, "150 K": 0.221, "200 K": 0.238, "250 K": 0.249, "300 K": 0.256, "400 K": 0.263, "500 K": 0.267, "600 K": 0.27}}, "dielectric_response": {"method": "Perturbation theory in r²SCAN+rVV10 by our DFT code, on one shifted k-point, with the ions' part from the harmonic modes at Γ. One soft mode can dominate that part in a cell.", "known_error": "These weren't checked against measurements, and defect levels in a quenched cell's gap can inflate them. In 99 chalcogenide cells the electronic constant was a median 6% above that of a method in VASP, and the static one 9%.", "electronic_dielectric_constant": 5.94, "static_dielectric_constant": 8.91, "mean_born_charges_e": {"Ge": 0.81, "S": -1.5, "Si": 1.85}}, "run_times": ["r²SCAN+rVV10 relaxation, perturbation theory with a field and Allen–Feldman sums in our DFT code (100 atoms): 519 s on 16 vCPUs (AMD EPYC)."]}